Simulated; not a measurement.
{"series": "The ions of HfBr₃₋ₙ(NMe2)ₙ, in the gas", "what_changes": "the number of Br ligands that NMe2 replaces, n", "about": "These values are gathered from the members' own records, and the series may have further members that aren't given here. A pair of members is compared in the methods that have both. The methods disagree on it if two put it in opposite orders, each by more than any stated margin, and it's otherwise too close to tell if one is within that margin. Signs are counted likewise. A percentage is null where the mean size is within the margin. Agreement between methods doesn't show that they're right.", "quantities": [{"quantity": "the vertical ionisation energy, in eV", "methods_and_checks": ["Single points in PySCF, in a triple-zeta basis with diffuse functions (quadruple zeta for CCSD(T)), on ωB97X-D3(BJ) structures, with a shared spin–orbit shift and, unless the value is vertical, zero-point energy. A member may never have been made. The check that follows covers only the members that are marked as within it. On 24 measured vertical ionisation energies of transition metals' compounds (d⁰ and d¹⁰ halides and oxides, metallocenes and two carbonyls), ωB97M-V is off by a mean of 0.22 eV (2.3%), which passes the limit of 5% that was set beforehand, as do its trends."], "members": [{"member": "HfBr3", "ωB97M-V": 7.84, "PBE0-D3(BJ)": 7.8, "r²SCAN-D4": 7.85, "B2GP-PLYP-D3(BJ)": 7.73, "CCSD(T)": 7.77}, {"member": "HfBr(NMe2)2", "ωB97M-V": 6.14, "PBE0-D3(BJ)": 6.14, "r²SCAN-D4": 6.2, "B2GP-PLYP-D3(BJ)": 6.05}, {"member": "Hf(NMe2)3", "ωB97M-V": 5.41, "PBE0-D3(BJ)": 5.42, "r²SCAN-D4": 5.45, "B2GP-PLYP-D3(BJ)": 5.33}], "agreement": {"margin": 0.05, "all methods": {"on_each_member's_sign": {"agree": 3, "disagree": 0}, "on_each_pair's_order": {"agree": 3, "disagree": 0}}, "PBE0-D3(BJ) against ωB97M-V": {"on_each_member's_sign": {"agree": 3, "disagree": 0}, "on_each_pair's_order": {"agree": 3, "disagree": 0}, "mean_difference": -0.01, "mean_absolute_difference_as_percent_of_the_mean_size": 0.3, "mean_absolute_difference_in_changes_between_members_as_percent_of_their_mean_size": 2.1}, "r²SCAN-D4 against ωB97M-V": {"on_each_member's_sign": {"agree": 3, "disagree": 0}, "on_each_pair's_order": {"agree": 3, "disagree": 0}, "mean_difference": 0.0367, "mean_absolute_difference_as_percent_of_the_mean_size": 0.6, "mean_absolute_difference_in_changes_between_members_as_percent_of_their_mean_size": 2.1}, "B2GP-PLYP-D3(BJ) against ωB97M-V": {"on_each_member's_sign": {"agree": 3, "disagree": 0}, "on_each_pair's_order": {"agree": 3, "disagree": 0}, "mean_difference": -0.0933, "mean_absolute_difference_as_percent_of_the_mean_size": 1.4, "mean_absolute_difference_in_changes_between_members_as_percent_of_their_mean_size": 1.2}}}, {"quantity": "the adiabatic ionisation energy, in eV", "methods_and_checks": ["Single points in PySCF, in a triple-zeta basis with diffuse functions (quadruple zeta for CCSD(T)), on ωB97X-D3(BJ) structures, with a shared spin–orbit shift and, unless the value is vertical, zero-point energy. A member may never have been made. Each ion has the lowest form that any start reached. Other isomers weren't searched for, and may lie lower. The check that follows covers only the members that are marked as within it. On 23 measured adiabatic ionisation energies of transition metals' compounds (small oxides, carbonyls, Cp compounds and three monofluorides), ωB97M-V is off by a mean of 0.22 eV (2.9%), which passes the limit of 5% that was set beforehand, as do its trends."], "members": [{"member": "HfBr3", "ωB97M-V": 7.61, "PBE0-D3(BJ)": 7.54, "r²SCAN-D4": 7.57, "B2GP-PLYP-D3(BJ)": 7.51, "CCSD(T)": 7.6}, {"member": "HfBr(NMe2)2", "ωB97M-V": 5.96, "PBE0-D3(BJ)": 5.95, "r²SCAN-D4": 5.97, "B2GP-PLYP-D3(BJ)": 5.88}, {"member": "Hf(NMe2)3", "ωB97M-V": 5.23, "PBE0-D3(BJ)": 5.24, "r²SCAN-D4": 5.25, "B2GP-PLYP-D3(BJ)": 5.17}], "agreement": {"margin": 0.05, "all methods": {"on_each_member's_sign": {"agree": 3, "disagree": 0}, "on_each_pair's_order": {"agree": 3, "disagree": 0}}, "PBE0-D3(BJ) against ωB97M-V": {"on_each_member's_sign": {"agree": 3, "disagree": 0}, "on_each_pair's_order": {"agree": 3, "disagree": 0}, "mean_difference": -0.0233, "mean_absolute_difference_as_percent_of_the_mean_size": 0.5, "mean_absolute_difference_in_changes_between_members_as_percent_of_their_mean_size": 3.4}, "r²SCAN-D4 against ωB97M-V": {"on_each_member's_sign": {"agree": 3, "disagree": 0}, "on_each_pair's_order": {"agree": 3, "disagree": 0}, "mean_difference": -0.00333, "mean_absolute_difference_as_percent_of_the_mean_size": 0.4, "mean_absolute_difference_in_changes_between_members_as_percent_of_their_mean_size": 2.5}, "B2GP-PLYP-D3(BJ) against ωB97M-V": {"on_each_member's_sign": {"agree": 3, "disagree": 0}, "on_each_pair's_order": {"agree": 3, "disagree": 0}, "mean_difference": -0.08, "mean_absolute_difference_as_percent_of_the_mean_size": 1.3, "mean_absolute_difference_in_changes_between_members_as_percent_of_their_mean_size": 1.7}}}, {"quantity": "the adiabatic electron affinity, in eV", "methods_and_checks": ["Single points in PySCF, in a triple-zeta basis with diffuse functions (quadruple zeta for CCSD(T)), on ωB97X-D3(BJ) structures, with a shared spin–orbit shift and, unless the value is vertical, zero-point energy. A member may never have been made. Each ion has the lowest form that any start reached. Other isomers weren't searched for, and may lie lower. The check that follows covers only the members that are marked as within it. On 36 measured adiabatic electron affinities of transition metals' compounds (mostly oxides and carbonyls, with only two halides), ωB97M-V is off by a mean of 0.20 eV (9.8%), which passes the limit of 12% that was set beforehand, as do its trends."], "members": [{"member": "HfBr3", "ωB97M-V": 1.38, "PBE0-D3(BJ)": 1.23, "r²SCAN-D4": 1.21, "B2GP-PLYP-D3(BJ)": 1.36, "CCSD(T)": 1.5}, {"member": "HfBr(NMe2)2", "ωB97M-V": 0.5, "PBE0-D3(BJ)": 0.39, "r²SCAN-D4": 0.33, "B2GP-PLYP-D3(BJ)": 0.51}, {"member": "Hf(NMe2)3", "note": "Hf(NMe2)3⁻ holds its electron so weakly that more diffuse functions might bind it markedly more.", "ωB97M-V": 0.11, "PBE0-D3(BJ)": 0.1, "r²SCAN-D4": 0.08, "B2GP-PLYP-D3(BJ)": 0.21}], "agreement": {"margin": 0.05, "all methods": {"on_each_member's_sign": {"agree": 3, "disagree": 0}, "on_each_pair's_order": {"agree": 3, "disagree": 0}}, "PBE0-D3(BJ) against ωB97M-V": {"on_each_member's_sign": {"agree": 3, "disagree": 0}, "on_each_pair's_order": {"agree": 3, "disagree": 0}, "mean_difference": -0.09, "mean_absolute_difference_as_percent_of_the_mean_size": 13.6, "mean_absolute_difference_in_changes_between_members_as_percent_of_their_mean_size": 11.0}, "r²SCAN-D4 against ωB97M-V": {"on_each_member's_sign": {"agree": 3, "disagree": 0}, "on_each_pair's_order": {"agree": 3, "disagree": 0}, "mean_difference": -0.123, "mean_absolute_difference_as_percent_of_the_mean_size": 18.6, "mean_absolute_difference_in_changes_between_members_as_percent_of_their_mean_size": 11.0}, "B2GP-PLYP-D3(BJ) against ωB97M-V": {"on_each_member's_sign": {"agree": 3, "disagree": 0}, "on_each_pair's_order": {"agree": 3, "disagree": 0}, "mean_difference": 0.03, "mean_absolute_difference_as_percent_of_the_mean_size": 6.5, "mean_absolute_difference_in_changes_between_members_as_percent_of_their_mean_size": 9.4}}}, {"quantity": "the peak of the total cross section for ionisation by electrons, in Å²", "methods_and_checks": ["The binary-encounter-Bethe (BEB) model, on PySCF's Hartree–Fock orbitals with its threshold moved to DFT's ionisation energy, or on G₀W₀'s levels from ωB97X-D3(BJ). Both have core potentials beyond Ne. On 1 measured peak cross section of a transition metal's compound, BEB on Hartree–Fock's levels is off by 0.30 Å² (2.0%), but that is too few to judge."], "members": [{"member": "HfBr3", "BEB on Hartree–Fock's levels": 15.6, "BEB on G₀W₀'s levels": 17.2}, {"member": "HfBr(NMe2)2", "BEB on Hartree–Fock's levels": 23.8, "BEB on G₀W₀'s levels": 27.0}, {"member": "Hf(NMe2)3", "BEB on Hartree–Fock's levels": 28.1, "BEB on G₀W₀'s levels": 32.3}], "agreement": {"BEB on G₀W₀'s levels against BEB on Hartree–Fock's levels": {"on_each_member's_sign": {"agree": 3, "disagree": 0}, "on_each_pair's_order": {"agree": 3, "disagree": 0}, "mean_difference": 3.0, "mean_absolute_difference_as_percent_of_the_mean_size": 13.3, "mean_absolute_difference_in_changes_between_members_as_percent_of_their_mean_size": 20.8}}}, {"quantity": "the mean static electronic polarisability, in Å³", "methods_and_checks": ["ωB97M-V without its VV10 term, in PySCF, with all electrons in x2c-TZVPPall and diffuse functions. The polarisability is the electronic part alone, from the dipole in small static fields. The check that follows covers only the members that are marked as within it. On 16 measured polarisabilities (of hydrides, halides, three metallocenes and OsO4), ωB97M-V is off by a mean of 0.31 Å³ (3.6%), which passes the limit of 6% that was set beforehand, as do its trends."], "members": [{"member": "HfBr3", "ωB97M-V": 15.9}, {"member": "HfBr(NMe2)2", "ωB97M-V": 21.3}, {"member": "Hf(NMe2)3", "ωB97M-V": 24.3}]}]}